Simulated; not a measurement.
{"formula": "Ag2GeS3", "space_group": "Cmc2_1", "property": "spin–orbit splittings at the band edges", "method": {"name": "r²SCAN with spin–orbit coupling", "program": "dft", "known_error": "In our tests on 11 semiconductors with no atom heavier than tellurium, r²SCAN's split-off energies were typically 5% under the measured ones (in Carrier and Wei, arXiv:cond-mat/0403409), while its gaps are usually too narrow, and its spin splittings have had only one test against measurement (Sakano et al., arXiv:1205.3005)."}, "notes": ["The bands, and so the gap, were made self-consistent with spin–orbit coupling, with no atom moved.", "Coordinates of k are in the reciprocal axes of the conventional cell.", "The remaining notes are on the crystal's structure and ground state.", "r²SCAN puts Cu's and Ag's filled d levels too high, so such a compound's gap is typically 0.6 to 1.1 eV too narrow, and can close."], "structure": {"cell": {"a": 11.823, "b": 7.039, "c": 6.45}, "sites": [["Ag", "8b", 0.1553, 0.1472, 0], ["Ge", "4a", 0, 0.3411, 0.4718], ["S", "4a", 0, 0.3587, 0.8354], ["S", "8b", 0.1563, 0.196, 0.389]], "relaxed_in": "r²SCAN", "starting_structure": "a calculated one from the Materials Project"}, "values": {"r²SCAN_gap_without_the_coupling_eV": 0.94, "r²SCAN_gap_with_the_coupling_eV": 0.92, "valence_top_at": "near k = (1, 0.2, 0)", "conduction_bottom_at": "Γ", "valence_spin_splitting_meV": 12, "conduction_spin_splitting_meV": 0, "conduction_spin_splitting_coefficient_α_eV_Å": "under 0.05"}, "measured": ["Measured: band gap 1.98 eV (optical absorption edge).", "Measured: band gap 2.04 eV (powder, UV-vis diffuse reflectance).", "Measured: optical gap 2.04 eV (extrapolated as for an indirect gap, at an unstated temperature, by diffuse reflectance, on a polycrystalline sample)."], "ground_state": {"method": "r²SCAN", "program": "dft", "energy_above_hull_meV_per_atom": 0, "magnetic_order": "none"}, "notes_on_the_results": {"notes": ["Without the coupling, neither edge is a threefold level that lies clear of the other bands, so no split-off energy is given.", "Spins at the valence edge: the band's two branches lie 12 meV apart. The edge lies 0.177 Å⁻¹ from the zone-boundary point k = (1, 0, 0), where time reversal makes them meet, and 27 meV higher than the band there. That is more than the splitting, so the edge has been moved by something else, and no Rashba coefficient describes it. Close to that point the band's branches part by 2αk, with α of 0.06 eV Å across [0 0 1] and next to nothing along it, which doesn't count as the edge's.", "Spins at the conduction edge: the band's two branches lie within 1 meV of each other. Near Γ they have no splitting that is linear in k, or one with a coefficient under 0.05 eV Å."]}, "run_times": {"this_property": ["r²SCAN+SOC single point with band energies (12 atoms, 72 k-points, with a search for the band edges): 2.6 min on 16 vCPUs (AMD EPYC)."]}}